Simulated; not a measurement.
{"formula": "SeCl4", "space_group": "C2/c", "property": "relaxed structure and ground state", "method": {"name": "LDA", "program": "dft", "in_general": "The crystal is relaxed with density functional theory in a plane-wave PAW code, using LDA, the local density approximation, with spin. DFT starts from a learned potential's guess (PET-MAD or PET-OMat) where that lies near the starting structure, and from the starting structure too where the guess goes far. A few collinear magnetic orders are tried wherever a moment survives, and the relaxation keeps the starting symmetry unless such an order lowers it. All this is at 0 K, for perfectly ordered crystals, without zero-point energy, spin–orbit coupling, a Hubbard U or long-range dispersion forces.", "caveats": ["Its PAW files were made for PBE, and in tests two programs' LDA formation energies typically differed by 0.01 eV per atom, and by 0.02 in oxides."]}, "values": {"volume_Å3_per_atom": 24.07, "density_g_per_cm3": 3.05, "formation_energy_eV_per_atom": -0.577, "band_gap_eV": 2.66, "least_direct_gap_eV": 2.68, "magnetic_order": "none"}, "structure": {"cell": {"a": 15.76, "b": 9.648, "c": 14.186, "beta": 116.79}, "sites": [["Se", "8f", 0.0014, 0.2307, 0.392], ["Se", "8f", 0.1419, 0.4749, 0.8192], ["Cl", "8f", 0.0008, 0.4909, 0.8761], ["Cl", "8f", 0.0001, 0.0034, 0.3752], ["Cl", "8f", 0.1134, 0.2452, 0.0616], ["Cl", "8f", 0.1195, 0.2433, 0.5514], ["Cl", "8f", 0.1278, 0.246, 0.8079], ["Cl", "8f", 0.1306, 0.2476, 0.315], ["Cl", "8f", 0.2442, 0.4918, 0.7535], ["Cl", "8f", 0.2454, 0.4795, 0.9877]], "relaxed_in": "LDA", "starting_structure": "a measured one from the Crystallography Open Database", "before_relaxation": {"space_group": "C2/c", "cell": {"a": 16.548, "b": 9.81, "c": 15.029, "beta": 116.95}, "sites": [["Se", "8f", 0.0031, 0.2327, 0.3896], ["Se", "8f", 0.1404, 0.4714, 0.8175], ["Cl", "8f", 0.0012, 0.486, 0.8734], ["Cl", "8f", 0.0019, 0.0126, 0.3757], ["Cl", "8f", 0.1036, 0.2456, 0.0665], ["Cl", "8f", 0.114, 0.2448, 0.5376], ["Cl", "8f", 0.1299, 0.2492, 0.8092], ["Cl", "8f", 0.1309, 0.2475, 0.3143], ["Cl", "8f", 0.2363, 0.4841, 0.7573], ["Cl", "8f", 0.239, 0.4748, 0.9737]]}}, "measured": ["Measured at an unlisted temperature: a = 16.548 Å, b = 9.810 Å, c = 15.029 Å and β = 116.95° (Zeitschrift für Naturforschung B 36, 1516, 1981; COD 7221331). The relaxed volume is 11.5% smaller. In the measured cell, the relaxed fractional coordinates put every atom within 0.21 Å of its measured place."], "notes_on_the_results": {"notes": ["Relaxed SeCl₄: space group C2/c, 40 atoms in the primitive cell, 24.07 Å³ per atom, 3.05 g/cm³", "Neighbours: Se1 and Se2 have 6 Cl (3 at 2.19 to 2.22 and 3 at 2.67 to 2.73 Å) [SeCl₃ trigonal pyramid]. Cl1 and Cl6 have 3 Se at 2.67 to 2.73 Å. Cl2, Cl3, Cl4, Cl5, Cl7 and Cl8 have 1 Se at 2.19 to 2.22 Å.", "The strongest bonds, judged by their lengths, form separate Se₄Cl₁₆ groups, and the shortest contact between those is Cl–Cl at 3.39 Å.", "Formation energy: −0.577 eV per atom, from trigonal Se (space group P3_121) and Cl₂ molecules.", "Magnetism: no moments survive from a start with parallel spins.", "Band gap (LDA): 2.66 eV, indirect, from a point near k = (0.94, 0.14, −0.76) to the zone-boundary point k = (0.5, 0.5, 0). The least direct gap is 2.68 eV, at a point near k = (0, 0.48, 0). Here k is in the reciprocal axes of the conventional cell."]}, "run_times": {"this_calculation": ["The learned potential PET-MAD, first guess at the structure, which DFT may not use (40 atoms): 12 s on 4 vCPUs (AMD EPYC).", "LDA single point (40 atoms, 15 k-points, spin-polarised): 41 s on 16 vCPUs (Intel Xeon).", "LDA relaxation, 3 runs (40 atoms): from 9 s (15 k-points, 2 steps) to 59 s (15 k-points, 8 steps) on 16 vCPUs (Intel Xeon), summing to 98 s.", "LDA single point with band energies, 3 runs (40 atoms, 15 k-points): from 17 s (bands at 17 k-points) to 31 s (bands at 57 k-points) on 16 vCPUs, summing to 77 s.", "Together these used 58 vCPU-minutes."]}}